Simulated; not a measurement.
{"formula": "LaNbO4", "space_group": "I4_1/a", "property": "point defect", "of": {"defect": "Nb on La's site"}, "method": {"name": "r²SCAN supercell at one k-point, searched from several starting structures in PBEsol, relaxed in VASP, given its energies by single points in our DFT code, corrected for its size, and set against HSE06's band edges", "program": "VASP 6.6.1 for the supercells' structures, with our DFT code for their energies, our DFT code for the band edges and the permittivity, our DFT code for the search for higher spins, and pydefect 0.10.1 for the correction", "known_error": "This sort of defect wasn't checked systematically, but donors' levels deeper than 0.1 eV were 0.4 eV from measured ones on average, and anion vacancies' 0.6 eV; formation energies were 0.5 eV off for Schottky and Frenkel pairs, nearly all in halides, and a like calculation of neutral oxygen vacancies was 0.8 eV off. All those tests but the oxygen vacancies' had VASP's energies for the supercells, and not our DFT code's. For those energies the cells weren't relaxed again in our DFT code, which would usually change the energies only slightly. A capture's relaxation and emission peak are more sensitive to that."}, "notes": ["Charges from +3 to −2 were calculated, in a supercell of 60 atoms whose images lie 10.3 Å apart. There, at one mean-value k-point, away from Γ, VASP relaxed 23 defect structures with PBEsol, and then, with r²SCAN, the best at each charge that the defect held. A relaxation stops, often at its first step in the second functional, once it is predicted to gain under 4 meV more in the first or 8 meV in the second, and that gain is counted. One that runs out of steps may have up to 50 meV left. The size correction (after Kumagai and Oba) uses a static permittivity of 13.6 to 18.4 by axis.", "Where Nb has a partly filled d or f shell, its levels are less sure, since r²SCAN misplaces such a shell.", "The remaining notes are on the crystal's structure and ground state.", "In a wide-gap oxide of Ti, V, Nb, Ta, Mo or W, the gap in r²SCAN is typically 0 to 15% below the measured edge of absorption, by our tests."], "caution": "Some of these results are doubtful; see the notes after them.", "structure": {"origin_choice": 2, "cell": {"a": 5.406, "c": 11.625}, "sites": [["La", "4a", 0, 0.25, 0.125], ["Nb", "4b", 0, 0.25, 0.625], ["O", "16f", 0.1609, 0.0067, 0.7109]], "relaxed_in": "r²SCAN", "starting_structure": "a calculated one from the Materials Project"}, "values": {"host_band_gap_eV": 5.78, "stable_charges": null, "transition_levels": [{"charges": "+2/+1", "above_valence_band_eV": 3.25, "below_conduction_band_eV": 2.53}, {"charges": "+1/0", "above_valence_band_eV": 4.22, "below_conduction_band_eV": 1.55}, {"charges": "0/-1", "above_valence_band_eV": null, "below_conduction_band_eV": null}, {"charges": "-1/-2", "above_valence_band_eV": null, "below_conduction_band_eV": null}], "formation_energy_with_fermi_level_at_valence_band_top_eV": {"+2": -5.38, "+1": -2.14, "0": 2.09, "-1": null, "-2": 12.64}, "formation_energy_with_fermi_level_in_mid_gap_eV": 0.39, "growth_for_these_energies": {"favours_the_defect": "most", "chemical_potentials_from_elements_at_0_K_eV": {"Nb": -0.99, "La": -4.78}, "in_equilibrium_with": ["solid NbO₂ from the Materials Project"]}, "opposite_growth": {"chemical_potentials_from_elements_at_0_K_eV": {"Nb": -8.39, "La": -7.76}, "in_equilibrium_with": ["O₂ gas at 1000 K and 1 bar", "solid La₃NbO₇ from the Materials Project"], "adds_to_formation_energy_eV": 4.42}, "unpaired_electrons": {"+2": 0, "+1": 1, "0": 2, "-1": 1, "-2": 2}, "capture_of_a_carrier": {"charge_before": 1, "captures": "hole", "zero_phonon_line_eV": 3.25, "relaxation_energy_eV": 0.8, "mean_phonon_energy_meV": 65, "huang_rhys_factor": 12.4, "classical_barrier_to_nonradiative_capture_eV": 1.87, "emission_peak_if_radiative_eV": 2.45, "emission_width_at_300_K_eV": 0.58}}, "ground_state": {"method": "r²SCAN", "program": "our DFT code", "energy_above_hull_meV_per_atom": 0, "magnetic_order": "none"}, "notes_on_the_results": {"notes": ["Aligned by the mean electrostatic potential, HSE06's valence-band top lies 0.69 eV below r²SCAN's, and its conduction-band bottom 0.45 eV above r²SCAN's, whose gap is 4.63 eV with the supercell's settings. Unless it is said below, a deep level stays put while those edges move, so its depth changes by that edge's shift.", "The formation energies and levels are from single points in our DFT code with r²SCAN, at the same k-point, on the structures that VASP relaxed: the perfect cell's and the defect's at charges of +3, +2, +1, 0, −1 and −2. The elements' energies are our DFT code's too, as the chemical potentials are. The structures, the spins, the orbitals that decide which states count and the relaxation that follows a capture are VASP's. So are r²SCAN's own gap and band edges above, and the energy by which the perfect crystal traps a carrier, which therefore compares only roughly with the energies here.", "It isn't clear whether one of its orbitals shifts with a band edge from r²SCAN to HSE06, which leaves its level (−1/−2) unsettled.", "At a charge of +2, it has 8 O at 2.09 to 2.29 Å, where La had 8 O at 2.51 Å. At a charge of +1, with one unpaired electron and 89% of the atoms' spin on one Nb, it has 8 O at 2.22 to 2.27 Å, where La had 8 O at 2.51 Å. At a charge of 0, with two unpaired electrons and 83% of the atoms' spin on one Nb, it has 8 O at 2.30 to 2.34 Å, where La had 8 O at 2.51 Å. At a charge of −1, with one unpaired electron and 89% of the atoms' spin on two Nb, it has 8 O at 2.19 to 2.49 Å, where La had 8 O at 2.51 Å. At a charge of −2, with two unpaired electrons and 73% of the atoms' spin on one Nb, it has 4 O at 2.04 to 2.20 Å, where La had 8 O at 2.51 Å (of which 4 O are now 3.21 to 3.49 Å away), and lies 1.0 Å off the site.", "Where a closed shell's last filled and first empty orbitals lay close in energy and were at least partly localised, our DFT code relaxed it in r²SCAN both without spin and as a triplet. For the charge of −2, where they lay 0.43 eV apart, the triplet was then relaxed in VASP too, and there it lies 0.30 eV lower than the closed shell, and so takes its place. No state with opposed spins and no net moment was sought.", "At a charge of +1 the defect can capture a hole from the valence-band top, which frees 3.25 eV. The atoms then move, by 2.5 amu^½ Å in mass-weighted distance, and give 0.80 eV to phonons, so the emission peaks at 2.45 eV. Of that relaxation, 0.30 eV is the correction for the cell's size, mostly for the ions' polarisation beyond it. The motion and its forces are only those within the cell. By the forces that set off that motion, the phonons' mean energy is 65 meV, and so the Huang–Rhys factor is 12. That makes the band 0.54 eV wide at half its height in the cold, and 0.58 eV at 300 K. The two states' parabolas cross 1.9 eV up, which is the classical barrier to capture without light. Any error in HSE06's gap passes into these energies. Stiff modes rule the phonons' mean energy, so the Huang–Rhys factor is a lower bound. The hole is taken from its band's edge, though by this method it first traps itself in this crystal, by 0.49 eV, which would lower the zero-phonon line by as much. In our tests in GaN, this method's emission peaks were 0.15 to 0.9 eV too low.", "This method gives each carrier all of its band edge's move from r²SCAN to HSE06, or none of it, though a carrier may really take a part. Carriers in a wide orbital are given all of it, which raises the calculated state by 0.7 eV at a charge of +3, and may be too much. So the energy at a charge of +3 turns on that, and isn't settled. That leaves the list of stable charges unsettled.", "These numbers aren't settled, and are only for information. The charges that came out stable are +2, +1, 0, −1 and −2. With the Fermi level at the valence-band top, the formation energy came out at −5.13 eV at a charge of +3 and 7.27 eV at −1. Counted from the valence-band top, the runs put the level (0/−1) at 5.19 eV and the level (−1/−2) at 5.37 eV.", "O₂ is taken as no richer than at 1000 K and 1 bar, and all else is at 0 K. With the Fermi level less than 2.69 eV above the valence-band top its energy is below zero, so it would form until it had pushed the Fermi level back.", "Each charge's spin was chosen in PBEsol, unless a triplet was run as above, and at a k-point that splits degenerate levels, so a higher one may be the true one. Places off the site weren't searched at a charge of +2, and so small an ion may lie lower at one. Only the nearest neighbours are listed, so longer bonds may be left out. In such a compound of Nb, HSE06's gap may be too wide as well as too narrow, and the levels' depths err with it. The edges' error also passes into the formation energies of charged states, and of those with a shallow or localised carrier."]}, "run_times": {"this_property": ["Our DFT code, r²SCAN single point, 8 runs: from 7 s (12 atoms, 75 k-points) to 1.7 min (60 atoms, 1 k-point, spin-polarised, charged cell) on 4 vCPUs, summing to 6.5 min.", "Our DFT code, HSE06 single point with band energies (12 atoms, 32 k-points, bands at 4 k-points): 38 s on 16 vCPUs (AMD EPYC).", "Our DFT code, r²SCAN single point with band energies (12 atoms, 128 k-points, bands at 4 k-points): 9 s on 4 vCPUs (AMD EPYC).", "Our DFT code, r²SCAN DFPT Γ-point phonons, permittivity and Born charges with their ground state (12 atoms, 75 k-points, further k-points of its own for the field's response): 29 s on 16 vCPUs (AMD EPYC).", "pydefect, finite-size charge corrections, 26 runs: 2 to 3 s each on 4 vCPUs, summing to 65 s.", "Our DFT code, r²SCAN relaxation of a supercell's atoms, to compare its spins, 2 runs (60 atoms, 1 k-point): 5.3 min (7 steps) and 26 min (spin-polarised, 19 steps) on 4 vCPUs (Intel Xeon).", "Its runs, timed or not, include those on the perfect crystal, and any on an element, but not those behind its hull of competing phases."]}}